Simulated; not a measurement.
{"formula": "Sc4NCl5", "space_group": "C2/m", "property": "relaxed structure and formation energy", "method": {"name": "r²SCAN", "program": "dft", "known_error": "On oxides and halides in our tests, it missed measured formation enthalpies by 0.07 eV per atom and volumes by 1% on average. Its competing phases and elements may have used any of our builds. Put on one zero, their energies agreed within 0.13 meV per atom in nine of ten, but about one magnetic run in fifty ended in another state."}, "notes": ["A learned potential took the relaxation's first steps, and DFT finished it. No distortion of lower symmetry was looked for, except any that an order of spins or orbitals brings, so the crystal may be unstable against one.", "The hull is built from a list of measured and predicted phases of these elements, in the same method. Most of those were relaxed by a learned potential and then loosely by DFT, which in a few left the potential's cell as it was.", "In our tests the cohesive energies of 22 transition metals missed by 0.4 eV per atom on average, and a compound carries its elements' errors in proportion.", "A label such as Sc1 counts that element's sites, in the structure's order.", "The formation energy is relative to hcp Sc (ferromagnetic in r²SCAN, unlike the real metal; the moments lower that metal by about 40 meV per Sc atom), N₂ molecules and Cl₂ molecules.", "Our list of phases has no other structure of this formula, so none was compared."], "caution": "Some of these results are doubtful; see the notes after them.", "structure": {"cell": {"a": 15.893, "b": 3.446, "c": 7.219, "beta": 103.37}, "sites": [["Sc", "4i", 0.1385, 0, 0.074], ["Sc", "4i", 0.4994, 0, 0.202], ["N", "2a", 0, 0, 0], ["Cl", "2c", 0, 0, 0.5], ["Cl", "4i", 0.3309, 0, 0.1674], ["Cl", "4i", 0.3366, 0, 0.6614]], "relaxed_in": "r²SCAN", "before_relaxation": {"source": "a calculated one from the Open Quantum Materials Database", "space_group": "C2/m", "cell": {"a": 16.121, "b": 3.453, "c": 7.275, "beta": 103.26}, "sites": [["Sc", "4i", 0.1366, 0, 0.0725], ["Sc", "4i", 0.4995, 0, 0.2027], ["N", "2a", 0, 0, 0], ["Cl", "2c", 0, 0, 0.5], ["Cl", "4i", 0.3325, 0, 0.1672], ["Cl", "4i", 0.3379, 0, 0.6636]]}}, "values": {"formation_energy_eV_per_atom": -2.124, "energy_above_hull_meV_per_atom": 25, "cohesive_energy_eV_per_atom": 4.86, "band_gap_eV": 0.0, "states_at_fermi_level_per_eV_per_atom": 0.14, "unenhanced_sommerfeld_coefficient_mJ_per_K2_per_mol_of_atoms": 0.33, "density_g_per_cm3": 3.2, "volume_Å3_per_atom": 19.23, "magnetic_order": "none", "dimensions_of_bonding": 3, "is_polar": false, "nearest_neighbours_Å": {"Sc–N": 2.14, "Sc–Cl": 2.53}, "neighbours": {"Sc1": "1 N at 2.14 Å, 5 Cl (2 at 2.53, 2 at 2.58 and 1 at 2.97 Å) and 4 Sc (2 at 3.11 and 2 at 3.12 Å) [ScNCl₅ octahedron, uneven bonds, angles 79 to 100°]", "Sc2": "2 N at 2.26 Å (99° apart), 4 Cl (1 at 2.56, 1 at 2.63 and 2 at 2.75 Å) and 5 Sc (1 at 2.92, 2 at 3.11 and 2 at 3.12 Å) [ScN₂Cl₄ octahedron, angles 77 to 99°]", "N": "6 Sc (2 at 2.14 and 4 at 2.26 Å)", "Cl1": "4 Sc at 2.75 Å", "Cl2": "4 Sc (2 at 2.58, 1 at 2.63 and 1 at 2.97 Å)", "Cl3": "3 Sc (2 at 2.53 and 1 at 2.56 Å)"}, "lowest_mixture_of_other_formulas": [{"formula": "Sc2Cl3", "space_group": "Pbam", "share_of_atoms": 0.5, "formation_energy_eV_per_atom": -2.037, "structure_is_from": "our own calculations"}, {"formula": "Sc2NCl2", "space_group": "P-3m1", "share_of_atoms": 0.5, "formation_energy_eV_per_atom": -2.262, "structure_is_from": "the Materials Project"}], "energy_above_that_mixture_meV_per_atom": 25}, "notes_on_the_results": {"notes": ["The states at the Fermi level are averaged over about 0.1 eV. Its bands overlap so little that this average may be what gives it most of them, so they and the Sommerfeld coefficient are only rough.", "Through its 1 N and 5 Cl, Sc1 shares edges with 8 Sc, and corners with 2 Sc (Sc–N/Cl–Sc 173 to 180°). Through its 2 N and 4 Cl, Sc2 shares edges with 8 Sc, and corners with 5 Sc (Sc–N/Cl–Sc 173 to 180°).", "The relaxed crystal is itself among the listed phases, one from OQMD.", "No lower state came from starting with parallel spins.", "It has no gap, as the valence and conduction bands overlap, by at least 0.09 eV.", "Its bands, in r²SCAN, touch or overlap only slightly, and that functional can close a real gap."]}, "run_times": {"relaxation_and_ground_state": ["The learned potential PET-MAD, first guess at the structure, which DFT may not use (10 atoms): 22 s on 4 vCPUs (AMD EPYC).", "r²SCAN single point, 6 runs (10 atoms): from 7 s (60 k-points, spin-polarised) to 33 s (96 k-points, spin-polarised, light settings) on 4 vCPUs, summing to 1.7 min.", "r²SCAN relaxation, 2 runs (10 atoms): 17 s (225 k-points, 4 steps) and 20 s (96 k-points, 5 steps) on 4 vCPUs.", "r²SCAN single point with band energies, 3 runs (10 atoms, 135 k-points): from 9 s (bands at 45 k-points) to 20 s (bands at 206 k-points) on 4 vCPUs, summing to 44 s.", "r²SCAN single point with band energies (10 atoms, 135 k-points, bands at 1,106 k-points): 3 s on one H100 GPU.", "Together these used 14 vCPU-minutes and 3 s of an H100."]}}